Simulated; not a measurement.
{"formula": "SrCa3Hf4O12", "space_group": "Pm", "property": "self-trapping of a carrier as a small polaron", "of": {"carrier": "electron"}, "method": {"name": "r²SCAN supercell at one k-point, searched from several distortions in PBEsol, with the carrier's self-interaction avoided by taking its energy from an orbital of the distorted, neutral cell and its forces from a run with a twentieth of it, and corrected for the cell's size", "program": "VASP 6.6.1, with our DFT code for the permittivities, and pydefect 0.10.1 for the correction", "known_error": "In 34 cases in oxides and halides, of which only three were free holes, it agreed with measurement on whether a carrier traps itself."}, "notes": ["A starting distortion around a single atom was calculated for Hf, and for no other element.", "Only a few of the crystal's bonds and sites were distorted, so a trap elsewhere isn't ruled out.", "The values leave out spin–orbit coupling.", "The remaining notes are on the crystal's structure and ground state.", "The gap in r²SCAN is typically 20 to 30% too narrow, by our tests."], "caution": "Some of these results are doubtful; see the notes after them.", "values": {"trapping_energy_eV": 0.0}, "structure": {"cell": {"a": 5.61, "b": 8.022, "c": 5.752, "beta": 89.91}, "sites": [["Sr", "1a", -0.0015, 0, -0.0039], ["Ca", "1a", 0.4754, 0, 0.5063], ["Ca", "1b", 0.4986, 0.5, 0.415], ["Ca", "1b", 0.9782, 0.5, 0.9064], ["Hf", "2c", 0.4884, 0.2531, 0.9591], ["Hf", "2c", 0.9896, 0.2522, 0.4565], ["O", "1a", 0.5664, 0, 0.9201], ["O", "1a", 0.8894, 0, 0.4405], ["O", "1b", 0.0891, 0.5, 0.4894], ["O", "1b", 0.3858, 0.5, 1.0015], ["O", "2c", 0.1965, 0.2093, 0.7491], ["O", "2c", 0.2914, 0.1982, 0.2582], ["O", "2c", 0.6947, 0.3063, 0.6648], ["O", "2c", 0.7904, 0.3024, 0.1591]], "relaxed_in": "r²SCAN", "starting_structure": "a calculated one from the Materials Project"}, "ground_state": {"method": "r²SCAN", "program": "our DFT code", "energy_above_hull_meV_per_atom": 8, "magnetic_order": "none"}, "notes_on_the_results": {"notes": ["The supercell has 80 atoms, and its images lie 11.2 Å apart. In that cell, at one mean-value k-point, away from Γ, VASP relaxed three starting distortions with PBEsol, and then with r²SCAN the lowest that stayed localised and the likeliest that didn't. In r²SCAN, at that k-point, the undistorted cell's lowest empty orbital is 84% on Hf, 6% on O and 6% on Ca, counting only what lies within spheres about the atoms, which would miss much of it if it is s-like.", "No self-trapped electron was found. Held on a single Hf (one with 6 O neighbours), it costs 0.06 eV more than a free electron at the conduction-band bottom, and is on the verge of spreading out. So the trapping energy is given as 0, though that cost is within this method's error. A large polaron, wider than the cell, isn't ruled out."]}, "run_times": {"this_property": ["Our DFT code, r²SCAN single point (20 atoms, 36 k-points): 23 s on 4 vCPUs (Intel Xeon).", "Our DFT code, r²SCAN DFPT Γ-point phonons, permittivity and Born charges with their ground state (20 atoms, 36 k-points, further k-points of its own for the field's response): 93 s on 16 vCPUs (AMD EPYC).", "pydefect, finite-size charge corrections, 5 runs: 2 to 4 s each on 4 vCPUs (AMD EPYC), summing to 15 s."]}}